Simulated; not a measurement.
{"formula": "LaAlV2O8", "space_group": "P-3m1", "property": "band gap", "method": {"name": "HSE06, without phonons or spin–orbit coupling, but for the values that name the coupling", "program": "dft"}, "values": {"band_gap_eV": 4.82, "gap_type": "indirect, but nearly direct", "valence_top_at": "Γ", "conduction_bottom_at": "M", "least_direct_gap_eV": 4.85, "least_direct_gap_at": "Γ", "band_gap_with_spin_orbit_eV": 4.82}, "structure": {"cell": {"a": 5.386, "c": 6.493}, "sites": [["La", "1a", 0, 0, 0], ["Al", "1b", 0, 0, 0.5], ["V", "2d", "1/3", "2/3", 0.2443], ["O", "2d", "1/3", "2/3", 0.9888], ["O", "6i", 0.1566, 0.8434, 0.3179]], "relaxed_in": "r²SCAN", "starting_structure": "a calculated one from the Alexandria database"}, "ground_state": {"method": "r²SCAN", "program": "dft", "energy_above_hull_meV_per_atom": 39, "band_gap_eV": 3.61, "magnetic_order": "none"}, "notes_on_the_results": {"notes": ["Spin–orbit coupling doesn't change the gap in r²SCAN on this structure, and so is taken not to change HSE06's."], "on_the_method": {"known_error": "In our tests on 35 oxides of early transition metals to which it gave over 4 eV, HSE06's gap was always wider than the measured one, mostly an edge of absorption, by 1.0 eV on average."}}, "run_times": {"this_property": ["HSE06 single point with band energies (12 atoms, 36 k-points, bands at 4 k-points): 11 s on 16 vCPUs (AMD EPYC).", "r²SCAN+SOC single point with band energies (12 atoms, 72 k-points, with a search for the band edges over many further k-points): 11 s on 16 vCPUs (AMD EPYC).", "Together these used 5.9 vCPU-minutes.", "Of these, the runs added for a study of the band edges with spin–orbit coupling (methods run: r²SCAN+SOC) used 2.9 vCPU-minutes.", "A calculation may also rest on runs that weren't added for it."]}}